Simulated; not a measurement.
{"material": "amorphous SiO₂/largely crystalline HfO₂ with an oxide layer of 50% Rb and 50% Zr", "family": "dipole layers between amorphous silica and largely crystalline hafnia", "design": {"dopant": "Rb", "codopant": "Zr", "share": 50}, "added_cations_1e14_per_cm2": {"Rb": 3.63, "Zr": 3.63}, "method": "Learned potentials made this structure. NEP89 quenched the two films, and PET-MAD relaxed them, and then, with every mass set to 25 u, melted the middle of the stack at 5000 K, held it at 3200 K for 4.5 ps, cooled it to 1400 K in 9 ps and then to 100 K, and relaxed it. r²SCAN at 500 eV (PAW, Γ point, dipole correction) then relaxed it for up to 12 steps, towards 0.12 eV/Å. Atoms tagged 0 stayed where the potentials put them, and those tagged 2 moved as one body. The undoped stacks' and crystalline oxides' values were calculated beforehand in the DFT code, with the same PAW files. A threshold shift is the vacuum step of a blank, which is the same stack with a layer of HfO₂, less this stack's.", "check_against_measurements": "This method missed its check: for six elements, differences between mean shifts were 0.32 V off, where 0.25 was allowed and predicting no change gives 0.44. That supports a large change's direction, and not its size. The other quantities are unchecked. No measured shift was compared for Rb. No measured shift was compared for Zr.", "limits": "There is no silicon channel, gate metal or fixed charge, and the layer was put at the interface by hand. The potentials have no explicit long-range electrostatics. PET-MAD's energies favour large dipoles more than r²SCAN's do, so it probably exaggerates differences between layers. The slab's free faces can set its gap. The melt's height is fixed by an assumed volume for each oxide, which the added thickness mostly repeats.", "note": "This is one small glass. Its step scatters from glass to glass by 0.6 to 1.2 V, depending on the layer, so only the mean of many is a prediction. A state's shares are as the DFT code divides it among the atoms, and another division would give other shares.", "zero_of_the_shifts": "The blank only adds HfO₂ to HfO₂, which should shift nothing, yet its vacuum step lies 0.26 ± 0.05 V from that of the stack with no layer, for an unknown cause. So the zero of these shifts is unsure by about that much, and those from the blank were mostly more negative than the measured ones.", "threshold_shift_of_all_cells_V": {"mean": -1.13, "standard_error": 0.084, "cells": 127, "mean_from_the_stack_with_no_layer": -0.869}, "r2SCAN": {"vacuum_step_hafnia_less_silica_eV": -0.517, "slab_gap_eV": 4.485, "highest_filled_state_shares": {"Si": 0.0, "O": 0.96, "Hf": 0.01, "Rb": 0.0, "Zr": 0.02}, "lowest_empty_state_shares": {"Si": 0.08, "O": 0.53, "Hf": 0.29, "Rb": 0.06, "Zr": 0.03}, "threshold_shift_V": -1.4, "largest_force_left_eV_per_angstrom": 0.082, "dopants": {"Rb": {"effective_coordination_number": 5.17, "oxygen_bond_angstrom": 2.989, "share_of_its_oxygens_on_Si": 0.63, "share_of_its_oxygens_on_Hf": 0.42}, "Zr": {"effective_coordination_number": 5.34, "oxygen_bond_angstrom": 2.074, "share_of_its_oxygens_on_Si": 0.18, "share_of_its_oxygens_on_Hf": 0.65}}, "Si_O_Si_bridges": 45, "oxygens_on_one_Si": 6, "O_O_bonds": 0}, "structure_from_the_learned_potentials": {"cell_angstrom": [10.5, 10.5, 29.0], "elements": "Si Si O O Si O Si O O O O O Si O O O Si O O O O Si O O Si O O O O O Si O O O O O O Si O O Si O O O Si O O O O O O Si O Si O O O Si O Si Si O Si Si Si Si Si O Si O Si O O O O Hf O Hf O O Hf O O Hf Hf Hf O Hf Hf O Hf O O O O O O O O Hf Hf O O O Hf Hf O Hf O O O O O Hf O O Hf Hf O O O Hf O O O O O Hf O O O Hf Hf O O O O Hf Hf Hf O O O O O Rb Rb Rb O O Rb Zr O O Zr O Zr O O Zr O O", "tags": "111011001010100101001111001110011000111011100111001000000111101000000110222122221111121121111222212122212212221121122211112111211122212211212121111111111111111111", "positions_angstrom": [[9.245, 6.819, 11.515], [0.572, 4.504, 11.436], [9.407, 7.509, 9.982], [8.092, 8.083, 7.634], [0.232, 2.864, 8.972], [8.082, 5.629, 11.3], [3.524, 4.917, 7.659], [3.116, 3.634, 6.715], [3.252, 8.499, 10.563], [4.098, 6.416, 5.167], [4.274, 3.205, 11.302], [0.769, 2.7, 5.738], [3.436, 7.596, 14.826], [2.774, 8.664, 6.137], [2.64, 6.227, 7.3], [7.725, 1.453, 9.542], [5.498, 5.743, 5.8], [1.944, 4.065, 12.124], [1.29, 6.825, 5.212], [4.812, 10.078, 5.731], [5.472, 9.54, 9.682], [4.424, 4.637, 10.481], [9.915, 3.496, 12.06], [3.661, 0.625, 10.7], [6.309, 0.128, 5.926], [5.06, 5.32, 7.306], [5.443, 8.25, 11.984], [4.17, 5.992, 11.317], [3.429, 4.591, 9.225], [6.863, 2.955, 7.369], [2.055, 2.389, 6.694], [5.208, 2.031, 9.179], [3.183, 7.504, 13.139], [10.346, 6.828, 7.553], [1.585, 2.335, 8.252], [8.13, 5.674, 8.647], [0.486, 4.247, 9.796], [7.592, 0.758, 11.01], [6.146, 1.28, 11.563], [6.619, 6.899, 5.743], [10.215, 1.922, 11.741], [10.42, 1.75, 10.121], [6.576, 7.247, 9.924], [3.594, 10.123, 8.166], [2.75, 7.057, 5.906], [3.171, 3.937, 14.786], [5.993, 4.657, 10.033], [7.584, 9.63, 11.026], [6.418, 1.572, 5.166], [9.166, 7.465, 5.312], [8.793, 1.14, 12.038], [3.431, 10.082, 6.56], [10.021, 4.987, 5.801], [7.791, 7.989, 6.026], [2.642, 0.963, 6.196], [6.151, 4.342, 5.192], [6.517, 0.387, 7.51], [3.963, 7.552, 11.754], [8.876, 7.763, 12.697], [3.887, 9.797, 9.732], [4.837, 1.77, 10.739], [9.66, 3.036, 7.721], [7.181, 5.738, 9.962], [9.029, 7.041, 8.473], [10.364, 6.546, 5.942], [6.956, 3.012, 5.736], [6.589, 1.735, 8.396], [8.534, 3.008, 5.339], [9.867, 3.431, 6.147], [1.276, 2.583, 18.939], [6.362, 8.64, 10.677], [7.341, 9.453, 5.473], [5.957, 7.427, 23.828], [8.349, 9.176, 21.82], [3.149, 0.426, 23.775], [3.19, 2.05, 19.389], [5.628, 2.176, 22.017], [9.766, 0.422, 22.306], [5.956, 0.427, 23.828], [3.1, 9.177, 21.818], [0.354, 7.466, 18.633], [3.578, 0.908, 17.636], [4.21, 5.882, 18.041], [10.465, 3.98, 18.296], [0.13, 0.682, 18.641], [7.1, 9.176, 23.405], [1.783, 7.461, 20.042], [7.8, 2.196, 19.764], [4.515, 7.426, 22.301], [6.996, 7.443, 19.98], [2.96, 9.167, 19.637], [6.825, 5.828, 17.988], [4.592, 2.057, 13.722], [5.628, 5.676, 22.016], [3.099, 2.177, 21.819], [0.707, 0.423, 23.831], [3.099, 5.679, 21.819], [3.619, 3.37, 17.498], [8.397, 3.927, 23.78], [8.14, 5.728, 19.679], [1.852, 5.673, 23.406], [5.956, 3.927, 23.83], [0.377, 9.175, 22.018], [6.907, 9.005, 17.961], [7.102, 5.675, 23.406], [1.852, 2.174, 23.406], [2.578, 1.398, 15.144], [7.101, 2.175, 23.406], [0.707, 3.924, 23.834], [3.147, 3.926, 23.774], [4.342, 8.998, 18.131], [4.346, 7.398, 20.141], [8.349, 2.177, 21.822], [5.66, 7.433, 18.43], [1.747, 8.848, 17.908], [3.149, 7.426, 23.777], [9.764, 7.424, 22.306], [4.516, 3.927, 22.302], [4.298, 0.374, 20.098], [9.505, 4.046, 20.164], [6.997, 0.314, 19.73], [3.066, 5.795, 19.735], [0.377, 5.674, 22.019], [9.731, 9.206, 18.406], [4.949, 7.364, 15.222], [9.546, 7.412, 20.206], [0.376, 2.174, 22.021], [5.6, 0.157, 18.157], [3.987, 3.93, 20.065], [0.474, 0.507, 16.698], [0.708, 7.424, 23.831], [1.853, 9.173, 23.405], [9.764, 3.924, 22.307], [1.542, 5.44, 18.455], [8.398, 7.426, 23.78], [8.398, 0.425, 23.778], [5.897, 2.178, 18.628], [8.169, 9.158, 19.687], [4.516, 0.428, 22.303], [2.301, 10.348, 16.436], [5.627, 9.177, 22.015], [9.394, 0.5, 20.231], [8.349, 5.678, 21.821], [6.955, 4.06, 19.784], [2.795, 9.076, 15.056], [9.352, 2.168, 15.172], [6.208, 5.242, 13.919], [0.808, 9.069, 12.875], [0.93, 1.436, 12.672], [5.811, 0.654, 16.229], [6.901, 9.149, 14.428], [2.45, 4.797, 16.42], [0.624, 4.007, 16.401], [0.179, 6.04, 11.727], [5.564, 4.153, 18.071], [1.794, 0.331, 19.718], [2.712, 2.572, 13.39], [9.542, 5.866, 18.161], [9.155, 2.264, 18.205], [4.565, 2.158, 15.755], [2.39, 6.579, 15.565], [5.915, 3.646, 16.186]]}, "structure_after_r2SCAN": {"cell_angstrom": [10.5, 10.5, 29.0], "elements": "Si Si O O Si O Si O O O O O Si O O O Si O O O O Si O O Si O O O O O Si O O O O O O Si O O Si O O O Si O O O O O O Si O Si O O O Si O Si Si O Si Si Si Si Si O Si O Si O O O O Hf O Hf O O Hf O O Hf Hf Hf O Hf Hf O Hf O O O O O O O O Hf Hf O O O Hf Hf O Hf O O O O O Hf O O Hf Hf O O O Hf O O O O O Hf O O O Hf Hf O O O O Hf Hf Hf O O O O O Rb Rb Rb O O Rb Zr O O Zr O Zr O O Zr O O", "tags": "111011001010100101001111001110011000111011100111001000000111101000000110222122221111121121111222212122212212221121122211112111211122212211212121111111111111111111", "positions_angstrom": [[9.172, 6.867, 11.507], [0.51, 4.601, 11.305], [9.376, 7.544, 9.972], [8.092, 8.083, 7.634], [0.227, 2.897, 8.935], [8.034, 5.664, 11.288], [3.524, 4.917, 7.659], [3.116, 3.634, 6.715], [3.272, 8.535, 10.586], [4.098, 6.416, 5.167], [4.253, 3.242, 11.258], [0.769, 2.7, 5.738], [3.159, 7.872, 14.858], [2.774, 8.664, 6.137], [2.64, 6.227, 7.3], [7.716, 1.487, 9.538], [5.498, 5.743, 5.8], [1.945, 4.195, 11.829], [1.29, 6.825, 5.212], [4.812, 10.078, 5.731], [5.476, 9.577, 9.694], [4.383, 4.687, 10.486], [9.911, 3.562, 11.987], [3.641, 0.658, 10.677], [6.309, 0.128, 5.926], [5.06, 5.32, 7.306], [5.5, 8.279, 11.984], [4.167, 6.046, 11.336], [3.398, 4.635, 9.224], [6.863, 2.955, 7.369], [2.055, 2.389, 6.694], [5.204, 2.035, 9.17], [3.321, 7.607, 13.199], [10.346, 6.828, 7.553], [1.585, 2.335, 8.252], [8.13, 5.674, 8.647], [0.383, 4.331, 9.682], [7.558, 0.798, 10.997], [6.114, 1.302, 11.563], [6.619, 6.899, 5.743], [10.157, 1.985, 11.652], [10.347, 1.792, 10.049], [6.569, 7.284, 9.885], [3.594, 10.123, 8.166], [2.75, 7.057, 5.906], [2.761, 4.142, 14.567], [5.946, 4.703, 10.01], [7.606, 9.677, 10.984], [6.418, 1.572, 5.166], [9.166, 7.465, 5.312], [8.741, 1.231, 12.018], [3.431, 10.082, 6.56], [10.021, 4.987, 5.801], [7.791, 7.989, 6.026], [2.642, 0.963, 6.196], [6.151, 4.342, 5.192], [6.517, 0.387, 7.51], [4.009, 7.608, 11.769], [8.785, 7.83, 12.663], [3.893, 9.826, 9.734], [4.811, 1.806, 10.73], [9.66, 3.036, 7.721], [7.148, 5.762, 9.939], [9.029, 7.041, 8.473], [10.364, 6.546, 5.942], [6.956, 3.012, 5.736], [6.589, 1.735, 8.396], [8.534, 3.008, 5.339], [9.867, 3.431, 6.147], [0.64, 2.921, 18.596], [6.392, 8.671, 10.661], [7.341, 9.453, 5.473], [5.29, 7.768, 23.468], [7.682, 9.517, 21.461], [2.482, 0.767, 23.416], [2.538, 2.383, 19.072], [4.961, 2.518, 21.657], [9.099, 0.764, 21.946], [5.289, 0.768, 23.468], [2.433, 9.518, 21.459], [-0.269, 7.778, 18.278], [3.052, 1.242, 17.339], [3.564, 6.15, 17.709], [9.835, 4.323, 17.937], [-0.514, 1.038, 18.248], [6.434, 9.517, 23.046], [1.112, 7.786, 19.724], [7.202, 2.527, 19.418], [3.848, 7.768, 21.942], [6.337, 7.771, 19.537], [2.326, 9.459, 19.305], [6.212, 6.118, 17.616], [4.344, 2.193, 13.615], [4.961, 6.017, 21.656], [2.432, 2.519, 21.459], [0.04, 0.764, 23.472], [2.432, 6.021, 21.459], [3.017, 3.648, 17.265], [7.73, 4.268, 23.42], [7.486, 6.086, 19.312], [1.186, 6.015, 23.046], [5.289, 4.269, 23.47], [-0.29, 9.516, 21.658], [6.312, 9.348, 17.595], [6.435, 6.017, 23.047], [1.185, 2.515, 23.046], [2.185, 1.633, 14.906], [6.434, 2.516, 23.047], [0.04, 4.266, 23.474], [2.481, 4.267, 23.415], [3.7, 9.361, 17.796], [3.688, 7.732, 19.751], [7.682, 2.518, 21.462], [4.995, 7.751, 17.861], [1.167, 9.058, 17.528], [2.482, 7.768, 23.418], [9.098, 7.765, 21.947], [3.849, 4.268, 21.942], [3.648, 0.7, 19.778], [8.869, 4.367, 19.79], [6.39, 0.623, 19.469], [2.424, 6.142, 19.401], [-0.29, 6.015, 21.66], [9.125, 9.536, 18.044], [4.577, 7.743, 15.625], [8.891, 7.74, 19.841], [-0.291, 2.516, 21.662], [5.015, 0.467, 17.935], [3.369, 4.273, 19.743], [-0.04, 0.774, 16.333], [0.042, 7.765, 23.471], [1.186, 9.514, 23.046], [9.098, 4.265, 21.947], [0.911, 5.75, 18.122], [7.731, 7.768, 23.421], [7.731, 0.766, 23.419], [5.32, 2.495, 18.346], [7.537, 9.452, 19.322], [3.849, 0.769, 21.944], [1.813, 10.622, 16.18], [4.96, 9.518, 21.656], [8.782, 0.861, 19.859], [7.682, 6.019, 21.462], [6.334, 4.401, 19.502], [2.498, 9.344, 14.842], [8.809, 2.485, 14.848], [6.091, 5.728, 14.102], [0.778, 9.123, 12.566], [0.9, 1.446, 12.477], [5.383, 0.955, 16.04], [6.689, 9.483, 14.611], [1.912, 5.017, 16.137], [0.053, 4.303, 16.056], [0.113, 6.107, 11.701], [4.951, 4.48, 17.87], [1.167, 0.633, 19.265], [2.517, 2.708, 13.168], [8.907, 6.201, 17.778], [8.535, 2.599, 17.808], [4.112, 2.425, 15.623], [2.024, 6.837, 15.352], [5.374, 3.971, 16.003]]}, "run_times": ["melt and quench of 2 cells with the learned potential PET-MAD, 64 runs (162 atoms): 2,123 to 4,220 s each on 4 vCPUs (AMD EPYC, Intel Xeon).", "r²SCAN relaxation, 127 runs (162 atoms): 100 to 1,238 s each on 16 vCPUs (AMD EPYC, Intel Xeon).", "HSE06 single point, 4 runs (162 atoms): 411 to 592 s each on 16 vCPUs (AMD EPYC)."]}